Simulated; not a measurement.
{"formula": "Ba2OIF", "space_group": "Cmme", "property": "Bader charges", "method": {"name": "r²SCAN+rVV10, with Bader's analysis of the density", "program": "our DFT code", "known_error": "In our tests on over 100 crystals, our DFT code's and VASP's mean charges of an element differed by 0.01 e in the median, and by about 0.3 e at most, in perchlorates, where our DFT code's match a calculation with all the electrons."}, "notes": ["A Bader charge is not an oxidation state: in a salt it's usually smaller, and in an alloy it also counts how the atoms share the space.", "Our own script averages the atoms' charges, and gives any maximum of the density on a bond between two like atoms of a non-metal or metalloid to those atoms.", "The values leave out spin–orbit coupling.", "The remaining notes are on the crystal's structure and ground state.", "The gap in r²SCAN+rVV10 is typically 20 to 30% too narrow, by our tests."], "structure": {"cell": {"a": 6.297, "b": 14.057, "c": 6.308}, "sites": [["Ba", "8m", 0, 0.0895, 0.2281], ["O", "4a", 0.25, 0, 0], ["I", "4g", 0, 0.25, 0.7464], ["F", "4b", 0.25, 0, 0.5]], "relaxed_in": "r²SCAN+rVV10", "starting_structure": "a calculated one, made by putting other elements into a structure from the Materials Project or the Crystallography Open Database and relaxing it with the learned potential PET-OMat"}, "values": {"mean_charges_e": {"Ba": 1.53, "O": -1.41, "I": -0.8, "F": -0.86}, "mean_basin_volumes_Å3": {"Ba": 27.1, "O": 17.0, "I": 52.4, "F": 16.0}}, "ground_state": {"method": "r²SCAN+rVV10", "program": "our DFT code", "energy_above_hull_meV_per_atom": 0, "magnetic_order": "none"}, "run_times": {"this_property": ["Our DFT code, r²SCAN+rVV10 single point with Bader charges (10 atoms, 144 k-points): 42 s on 4 vCPUs (Intel Xeon)."]}}